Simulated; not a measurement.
{"series": "XPS shifts: perfect cells of amorphous In–Ga–Zn oxides in which Zn is 1/4 of the cations", "what_changes": "how much of the rest is Ga, in place of In, and the rate of cooling where the members' names differ in it", "about": "These values are gathered from the members' own records, and the series may have further members that aren't given here. A pair of members is compared in the methods that have both. The methods disagree on it if two put it in opposite orders, each by more than any stated margin, and it's otherwise too close to tell if one is within that margin. Signs are counted likewise. A percentage is null where the mean size is within the margin. Agreement between methods doesn't show that they're right.", "quantities": [{"quantity": "the standard deviation over a film of the Ga 2p shift of an atom drawn at random, with the hole, in eV", "methods_and_checks": ["Plane-wave PAW DFT in VASP 6.6.1, with the potentials In_d, Ga_d_GW, Zn, O and H, at 450 eV, in a periodic amorphous cell of about 72 metal atoms, made self-consistent at the one k-point (¼, ¼, ¼). Each run begins with a rough one in PBEsol, which in a charged cell gives a BRMIX warning, as it starts from neutral atoms. Every run is a single point at a structure that r²SCAN relaxed in our DFT code, in a cell that a learned potential had quenched. r²SCAN and LAK are meta-GGAs, and HSE06 is a screened hybrid. A shift is a core electron's binding energy, as XPS sees it, less its element's mean in the perfect cell. An initial-state shift has no hole, and is that of the depth of r²SCAN's 1s level, for the metals too. A shift with the hole comes from the cost in total energy of taking an electron from one atom's O 1s, In 3d, Ga 2p or Zn 2p shell and out of the cell, while the valence electrons relax, without spin, and the atoms and the other core electrons are held. That cost less the 1s level's depth is set against its mean over eight O, or two atoms of that metal, drawn at random from the perfect cell, and the difference is added to the initial-state shift. So a cell's drawn atoms of one element have the same mean shift in every method, and the methods' agreement on the metals is partly by construction. The crystals were relaxed in r²SCAN in VASP, and then run likewise. In, Ga and Zn count as bonded to O within 2.65, 2.35 and 2.5 Å, and to H within 2.45, 2.2 and 2.25, and H to O within 1.3. An initial-state shift can have the wrong sign beside a defect: in our first 450 or so defects, r²SCAN's hole added 0.4 to 1.0 eV at a hydroxyl, and took 0.3 to 1.0 eV from a metal with trapped electrons, 0.2 ± 0.1 from a hydride's metal and 0.1 ± 0.2 from an O beside a vacancy. Beside a charged defect that was alone, with no free carriers, the shifts would be roughly 0.2 eV higher for each positive charge and lower for each negative one, which can be 100% of them, and that isn't added. The few drawn atoms leave the zero of the shifts with a hole unsure by about 0.04 eV, or 8% of a shift of 0.5 eV. In five defects' cells, a cutoff of 600 eV or four k-points moved r²SCAN's shifts by at most 0.01 eV, or 2% of their mean size. Between gases, such shifts were within about 5% of those of PySCF with all electrons, though each metal had only two or three gases. No larger cell was tried, and no second code has repeated a film. Against hydroxyls' measured O 1s shifts in eight crystalline hydroxides and oxyhydroxides, r²SCAN's were 14% (0.16 eV) off on average, mostly too small, which passes our bar of 25%. LAK's and HSE06's were 12% off. In amorphous InGaZnO₄, ZnGa₂O₄ and ZnAl₂O₄, seven separations of O 1s from a metal's line, less the same in that metal's own oxide, were 92% (0.23 eV) off in r²SCAN, which misses that bar, though the sources themselves scatter by 0.1 to 0.3 eV. The shifts of metal–metal bonds in GaSe and InSe had the right sign and were 33% too small, but are too few for a test. No shift at a vacancy or a hydride was checked. The methods share their atoms, so they can agree on a difference that is only the sample's scatter."], "members": [{"member": "In:Ga:Zn = 2:1:1, cooled at 10 K/ps", "note": "Over 16 values, with a standard error of about 0.04.", "r²SCAN": 0.24, "LAK": 0.25, "HSE06": 0.25}, {"member": "In:Ga:Zn = 1:2:1, cooled at 10 K/ps", "note": "Over 16 values, with a standard error of about 0.04.", "r²SCAN": 0.22, "LAK": 0.23, "HSE06": 0.22}], "agreement": {"margin": 0.06, "all methods": {"on_each_member's_sign": {"agree": 2, "disagree": 0}, "on_each_pair's_order": {"agree": 0, "disagree": 0, "too_close_to_tell": 1}}, "LAK against r²SCAN": {"on_each_member's_sign": {"agree": 2, "disagree": 0}, "on_each_pair's_order": {"agree": 0, "disagree": 0, "too_close_to_tell": 1}, "mean_difference": 0.01, "mean_absolute_difference_as_percent_of_the_mean_size": 4.3, "mean_absolute_difference_in_changes_between_members_as_percent_of_their_mean_size": null}, "HSE06 against r²SCAN": {"on_each_member's_sign": {"agree": 2, "disagree": 0}, "on_each_pair's_order": {"agree": 0, "disagree": 0, "too_close_to_tell": 1}, "mean_difference": 0.005, "mean_absolute_difference_as_percent_of_the_mean_size": 2.2, "mean_absolute_difference_in_changes_between_members_as_percent_of_their_mean_size": null}}}, {"quantity": "the standard deviation over a film of the In 3d shift of an atom drawn at random, with the hole, in eV", "methods_and_checks": ["Plane-wave PAW DFT in VASP 6.6.1, with the potentials In_d, Ga_d_GW, Zn, O and H, at 450 eV, in a periodic amorphous cell of about 72 metal atoms, made self-consistent at the one k-point (¼, ¼, ¼). Each run begins with a rough one in PBEsol, which in a charged cell gives a BRMIX warning, as it starts from neutral atoms. Every run is a single point at a structure that r²SCAN relaxed in our DFT code, in a cell that a learned potential had quenched. r²SCAN and LAK are meta-GGAs, and HSE06 is a screened hybrid. A shift is a core electron's binding energy, as XPS sees it, less its element's mean in the perfect cell. An initial-state shift has no hole, and is that of the depth of r²SCAN's 1s level, for the metals too. A shift with the hole comes from the cost in total energy of taking an electron from one atom's O 1s, In 3d, Ga 2p or Zn 2p shell and out of the cell, while the valence electrons relax, without spin, and the atoms and the other core electrons are held. That cost less the 1s level's depth is set against its mean over eight O, or two atoms of that metal, drawn at random from the perfect cell, and the difference is added to the initial-state shift. So a cell's drawn atoms of one element have the same mean shift in every method, and the methods' agreement on the metals is partly by construction. The crystals were relaxed in r²SCAN in VASP, and then run likewise. In, Ga and Zn count as bonded to O within 2.65, 2.35 and 2.5 Å, and to H within 2.45, 2.2 and 2.25, and H to O within 1.3. An initial-state shift can have the wrong sign beside a defect: in our first 450 or so defects, r²SCAN's hole added 0.4 to 1.0 eV at a hydroxyl, and took 0.3 to 1.0 eV from a metal with trapped electrons, 0.2 ± 0.1 from a hydride's metal and 0.1 ± 0.2 from an O beside a vacancy. Beside a charged defect that was alone, with no free carriers, the shifts would be roughly 0.2 eV higher for each positive charge and lower for each negative one, which can be 100% of them, and that isn't added. The few drawn atoms leave the zero of the shifts with a hole unsure by about 0.04 eV, or 8% of a shift of 0.5 eV. In five defects' cells, a cutoff of 600 eV or four k-points moved r²SCAN's shifts by at most 0.01 eV, or 2% of their mean size. Between gases, such shifts were within about 5% of those of PySCF with all electrons, though each metal had only two or three gases. No larger cell was tried, and no second code has repeated a film. Against hydroxyls' measured O 1s shifts in eight crystalline hydroxides and oxyhydroxides, r²SCAN's were 14% (0.16 eV) off on average, mostly too small, which passes our bar of 25%. LAK's and HSE06's were 12% off. In amorphous InGaZnO₄, ZnGa₂O₄ and ZnAl₂O₄, seven separations of O 1s from a metal's line, less the same in that metal's own oxide, were 92% (0.23 eV) off in r²SCAN, which misses that bar, though the sources themselves scatter by 0.1 to 0.3 eV. The shifts of metal–metal bonds in GaSe and InSe had the right sign and were 33% too small, but are too few for a test. No shift at a vacancy or a hydride was checked. The methods share their atoms, so they can agree on a difference that is only the sample's scatter."], "members": [{"member": "In:Ga:Zn = 2:1:1, cooled at 10 K/ps", "note": "Over 16 values, with a standard error of about 0.06.", "r²SCAN": 0.31, "LAK": 0.31, "HSE06": 0.32}, {"member": "In:Ga:Zn = 1:2:1, cooled at 10 K/ps", "note": "Over 16 values, with a standard error of about 0.06.", "r²SCAN": 0.34, "LAK": 0.36, "HSE06": 0.36}], "agreement": {"margin": 0.09, "all methods": {"on_each_member's_sign": {"agree": 2, "disagree": 0}, "on_each_pair's_order": {"agree": 0, "disagree": 0, "too_close_to_tell": 1}}, "LAK against r²SCAN": {"on_each_member's_sign": {"agree": 2, "disagree": 0}, "on_each_pair's_order": {"agree": 0, "disagree": 0, "too_close_to_tell": 1}, "mean_difference": 0.01, "mean_absolute_difference_as_percent_of_the_mean_size": 3.1, "mean_absolute_difference_in_changes_between_members_as_percent_of_their_mean_size": null}, "HSE06 against r²SCAN": {"on_each_member's_sign": {"agree": 2, "disagree": 0}, "on_each_pair's_order": {"agree": 0, "disagree": 0, "too_close_to_tell": 1}, "mean_difference": 0.015, "mean_absolute_difference_as_percent_of_the_mean_size": 4.6, "mean_absolute_difference_in_changes_between_members_as_percent_of_their_mean_size": null}}}, {"quantity": "the standard deviation over a film of the O 1s shift of an atom drawn at random, with the hole, in eV", "methods_and_checks": ["Plane-wave PAW DFT in VASP 6.6.1, with the potentials In_d, Ga_d_GW, Zn, O and H, at 450 eV, in a periodic amorphous cell of about 72 metal atoms, made self-consistent at the one k-point (¼, ¼, ¼). Each run begins with a rough one in PBEsol, which in a charged cell gives a BRMIX warning, as it starts from neutral atoms. Every run is a single point at a structure that r²SCAN relaxed in our DFT code, in a cell that a learned potential had quenched. r²SCAN and LAK are meta-GGAs, and HSE06 is a screened hybrid. A shift is a core electron's binding energy, as XPS sees it, less its element's mean in the perfect cell. An initial-state shift has no hole, and is that of the depth of r²SCAN's 1s level, for the metals too. A shift with the hole comes from the cost in total energy of taking an electron from one atom's O 1s, In 3d, Ga 2p or Zn 2p shell and out of the cell, while the valence electrons relax, without spin, and the atoms and the other core electrons are held. That cost less the 1s level's depth is set against its mean over eight O, or two atoms of that metal, drawn at random from the perfect cell, and the difference is added to the initial-state shift. So a cell's drawn atoms of one element have the same mean shift in every method, and the methods' agreement on the metals is partly by construction. The crystals were relaxed in r²SCAN in VASP, and then run likewise. In, Ga and Zn count as bonded to O within 2.65, 2.35 and 2.5 Å, and to H within 2.45, 2.2 and 2.25, and H to O within 1.3. An initial-state shift can have the wrong sign beside a defect: in our first 450 or so defects, r²SCAN's hole added 0.4 to 1.0 eV at a hydroxyl, and took 0.3 to 1.0 eV from a metal with trapped electrons, 0.2 ± 0.1 from a hydride's metal and 0.1 ± 0.2 from an O beside a vacancy. Beside a charged defect that was alone, with no free carriers, the shifts would be roughly 0.2 eV higher for each positive charge and lower for each negative one, which can be 100% of them, and that isn't added. The few drawn atoms leave the zero of the shifts with a hole unsure by about 0.04 eV, or 8% of a shift of 0.5 eV. In five defects' cells, a cutoff of 600 eV or four k-points moved r²SCAN's shifts by at most 0.01 eV, or 2% of their mean size. Between gases, such shifts were within about 5% of those of PySCF with all electrons, though each metal had only two or three gases. No larger cell was tried, and no second code has repeated a film. Against hydroxyls' measured O 1s shifts in eight crystalline hydroxides and oxyhydroxides, r²SCAN's were 14% (0.16 eV) off on average, mostly too small, which passes our bar of 25%. LAK's and HSE06's were 12% off. In amorphous InGaZnO₄, ZnGa₂O₄ and ZnAl₂O₄, seven separations of O 1s from a metal's line, less the same in that metal's own oxide, were 92% (0.23 eV) off in r²SCAN, which misses that bar, though the sources themselves scatter by 0.1 to 0.3 eV. The shifts of metal–metal bonds in GaSe and InSe had the right sign and were 33% too small, but are too few for a test. No shift at a vacancy or a hydride was checked. The methods share their atoms, so they can agree on a difference that is only the sample's scatter."], "members": [{"member": "In:Ga:Zn = 2:1:1, cooled at 10 K/ps", "note": "Over 64 values, with a standard error of about 0.03.", "r²SCAN": 0.37, "LAK": 0.38, "HSE06": 0.38}, {"member": "In:Ga:Zn = 1:2:1, cooled at 10 K/ps", "note": "Over 64 values, with a standard error of about 0.04.", "r²SCAN": 0.43, "LAK": 0.43, "HSE06": 0.44}], "agreement": {"margin": 0.05, "all methods": {"on_each_member's_sign": {"agree": 2, "disagree": 0}, "on_each_pair's_order": {"agree": 0, "disagree": 0, "too_close_to_tell": 1}}, "LAK against r²SCAN": {"on_each_member's_sign": {"agree": 2, "disagree": 0}, "on_each_pair's_order": {"agree": 0, "disagree": 0, "too_close_to_tell": 1}, "mean_difference": 0.005, "mean_absolute_difference_as_percent_of_the_mean_size": 1.3, "mean_absolute_difference_in_changes_between_members_as_percent_of_their_mean_size": 16.7}, "HSE06 against r²SCAN": {"on_each_member's_sign": {"agree": 2, "disagree": 0}, "on_each_pair's_order": {"agree": 1, "disagree": 0}, "mean_difference": 0.01, "mean_absolute_difference_as_percent_of_the_mean_size": 2.5, "mean_absolute_difference_in_changes_between_members_as_percent_of_their_mean_size": 0.0}}}, {"quantity": "the standard deviation over a film of the Zn 2p shift of an atom drawn at random, with the hole, in eV", "methods_and_checks": ["Plane-wave PAW DFT in VASP 6.6.1, with the potentials In_d, Ga_d_GW, Zn, O and H, at 450 eV, in a periodic amorphous cell of about 72 metal atoms, made self-consistent at the one k-point (¼, ¼, ¼). Each run begins with a rough one in PBEsol, which in a charged cell gives a BRMIX warning, as it starts from neutral atoms. Every run is a single point at a structure that r²SCAN relaxed in our DFT code, in a cell that a learned potential had quenched. r²SCAN and LAK are meta-GGAs, and HSE06 is a screened hybrid. A shift is a core electron's binding energy, as XPS sees it, less its element's mean in the perfect cell. An initial-state shift has no hole, and is that of the depth of r²SCAN's 1s level, for the metals too. A shift with the hole comes from the cost in total energy of taking an electron from one atom's O 1s, In 3d, Ga 2p or Zn 2p shell and out of the cell, while the valence electrons relax, without spin, and the atoms and the other core electrons are held. That cost less the 1s level's depth is set against its mean over eight O, or two atoms of that metal, drawn at random from the perfect cell, and the difference is added to the initial-state shift. So a cell's drawn atoms of one element have the same mean shift in every method, and the methods' agreement on the metals is partly by construction. The crystals were relaxed in r²SCAN in VASP, and then run likewise. In, Ga and Zn count as bonded to O within 2.65, 2.35 and 2.5 Å, and to H within 2.45, 2.2 and 2.25, and H to O within 1.3. An initial-state shift can have the wrong sign beside a defect: in our first 450 or so defects, r²SCAN's hole added 0.4 to 1.0 eV at a hydroxyl, and took 0.3 to 1.0 eV from a metal with trapped electrons, 0.2 ± 0.1 from a hydride's metal and 0.1 ± 0.2 from an O beside a vacancy. Beside a charged defect that was alone, with no free carriers, the shifts would be roughly 0.2 eV higher for each positive charge and lower for each negative one, which can be 100% of them, and that isn't added. The few drawn atoms leave the zero of the shifts with a hole unsure by about 0.04 eV, or 8% of a shift of 0.5 eV. In five defects' cells, a cutoff of 600 eV or four k-points moved r²SCAN's shifts by at most 0.01 eV, or 2% of their mean size. Between gases, such shifts were within about 5% of those of PySCF with all electrons, though each metal had only two or three gases. No larger cell was tried, and no second code has repeated a film. Against hydroxyls' measured O 1s shifts in eight crystalline hydroxides and oxyhydroxides, r²SCAN's were 14% (0.16 eV) off on average, mostly too small, which passes our bar of 25%. LAK's and HSE06's were 12% off. In amorphous InGaZnO₄, ZnGa₂O₄ and ZnAl₂O₄, seven separations of O 1s from a metal's line, less the same in that metal's own oxide, were 92% (0.23 eV) off in r²SCAN, which misses that bar, though the sources themselves scatter by 0.1 to 0.3 eV. The shifts of metal–metal bonds in GaSe and InSe had the right sign and were 33% too small, but are too few for a test. No shift at a vacancy or a hydride was checked. The methods share their atoms, so they can agree on a difference that is only the sample's scatter."], "members": [{"member": "In:Ga:Zn = 2:1:1, cooled at 10 K/ps", "note": "Over 16 values, with a standard error of about 0.05.", "r²SCAN": 0.29, "LAK": 0.29, "HSE06": 0.29}, {"member": "In:Ga:Zn = 1:2:1, cooled at 10 K/ps", "note": "Over 16 values, with a standard error of about 0.05.", "r²SCAN": 0.28, "LAK": 0.29, "HSE06": 0.29}], "agreement": {"margin": 0.07, "all methods": {"on_each_member's_sign": {"agree": 2, "disagree": 0}, "on_each_pair's_order": {"agree": 0, "disagree": 0, "too_close_to_tell": 1}}, "LAK against r²SCAN": {"on_each_member's_sign": {"agree": 2, "disagree": 0}, "on_each_pair's_order": {"agree": 0, "disagree": 0, "too_close_to_tell": 1}, "mean_difference": 0.005, "mean_absolute_difference_as_percent_of_the_mean_size": 1.8, "mean_absolute_difference_in_changes_between_members_as_percent_of_their_mean_size": null}, "HSE06 against r²SCAN": {"on_each_member's_sign": {"agree": 2, "disagree": 0}, "on_each_pair's_order": {"agree": 0, "disagree": 0, "too_close_to_tell": 1}, "mean_difference": 0.005, "mean_absolute_difference_as_percent_of_the_mean_size": 1.8, "mean_absolute_difference_in_changes_between_members_as_percent_of_their_mean_size": null}}}, {"quantity": "the mean over a film of the binding energy of O 1s less Ga 2p's, less the same in crystalline β-Ga₂O₃, in eV", "methods_and_checks": ["Plane-wave PAW DFT in VASP 6.6.1, with the potentials In_d, Ga_d_GW, Zn, O and H, at 450 eV, in a periodic amorphous cell of about 72 metal atoms, made self-consistent at the one k-point (¼, ¼, ¼). Each run begins with a rough one in PBEsol, which in a charged cell gives a BRMIX warning, as it starts from neutral atoms. Every run is a single point at a structure that r²SCAN relaxed in our DFT code, in a cell that a learned potential had quenched. r²SCAN and LAK are meta-GGAs, and HSE06 is a screened hybrid. A shift is a core electron's binding energy, as XPS sees it, less its element's mean in the perfect cell. An initial-state shift has no hole, and is that of the depth of r²SCAN's 1s level, for the metals too. A shift with the hole comes from the cost in total energy of taking an electron from one atom's O 1s, In 3d, Ga 2p or Zn 2p shell and out of the cell, while the valence electrons relax, without spin, and the atoms and the other core electrons are held. That cost less the 1s level's depth is set against its mean over eight O, or two atoms of that metal, drawn at random from the perfect cell, and the difference is added to the initial-state shift. So a cell's drawn atoms of one element have the same mean shift in every method, and the methods' agreement on the metals is partly by construction. The crystals were relaxed in r²SCAN in VASP, and then run likewise. In, Ga and Zn count as bonded to O within 2.65, 2.35 and 2.5 Å, and to H within 2.45, 2.2 and 2.25, and H to O within 1.3. An initial-state shift can have the wrong sign beside a defect: in our first 450 or so defects, r²SCAN's hole added 0.4 to 1.0 eV at a hydroxyl, and took 0.3 to 1.0 eV from a metal with trapped electrons, 0.2 ± 0.1 from a hydride's metal and 0.1 ± 0.2 from an O beside a vacancy. Beside a charged defect that was alone, with no free carriers, the shifts would be roughly 0.2 eV higher for each positive charge and lower for each negative one, which can be 100% of them, and that isn't added. The few drawn atoms leave the zero of the shifts with a hole unsure by about 0.04 eV, or 8% of a shift of 0.5 eV. In five defects' cells, a cutoff of 600 eV or four k-points moved r²SCAN's shifts by at most 0.01 eV, or 2% of their mean size. Between gases, such shifts were within about 5% of those of PySCF with all electrons, though each metal had only two or three gases. No larger cell was tried, and no second code has repeated a film. Against hydroxyls' measured O 1s shifts in eight crystalline hydroxides and oxyhydroxides, r²SCAN's were 14% (0.16 eV) off on average, mostly too small, which passes our bar of 25%. LAK's and HSE06's were 12% off. In amorphous InGaZnO₄, ZnGa₂O₄ and ZnAl₂O₄, seven separations of O 1s from a metal's line, less the same in that metal's own oxide, were 92% (0.23 eV) off in r²SCAN, which misses that bar, though the sources themselves scatter by 0.1 to 0.3 eV. The shifts of metal–metal bonds in GaSe and InSe had the right sign and were 33% too small, but are too few for a test. No shift at a vacancy or a hydride was checked. The methods share their atoms, so they can agree on a difference that is only the sample's scatter."], "members": [{"member": "In:Ga:Zn = 2:1:1, cooled at 10 K/ps", "note": "Over 8 values, with a standard error of about 0.03.", "r²SCAN": -0.37, "LAK": -0.36, "HSE06": -0.36}, {"member": "In:Ga:Zn = 1:2:1, cooled at 10 K/ps", "note": "Over 8 values, with a standard error of about 0.01.", "r²SCAN": -0.23, "LAK": -0.22, "HSE06": -0.24}], "agreement": {"margin": 0.04, "all methods": {"on_each_member's_sign": {"agree": 2, "disagree": 0}, "on_each_pair's_order": {"agree": 1, "disagree": 0}}, "LAK against r²SCAN": {"on_each_member's_sign": {"agree": 2, "disagree": 0}, "on_each_pair's_order": {"agree": 1, "disagree": 0}, "mean_difference": 0.01, "mean_absolute_difference_as_percent_of_the_mean_size": 3.3, "mean_absolute_difference_in_changes_between_members_as_percent_of_their_mean_size": 0.0}, "HSE06 against r²SCAN": {"on_each_member's_sign": {"agree": 2, "disagree": 0}, "on_each_pair's_order": {"agree": 1, "disagree": 0}, "mean_difference": 0.0, "mean_absolute_difference_as_percent_of_the_mean_size": 3.3, "mean_absolute_difference_in_changes_between_members_as_percent_of_their_mean_size": 14.3}}}, {"quantity": "the mean over a film of the binding energy of O 1s less In 3d's, less the same in crystalline In₂O₃, in eV", "methods_and_checks": ["Plane-wave PAW DFT in VASP 6.6.1, with the potentials In_d, Ga_d_GW, Zn, O and H, at 450 eV, in a periodic amorphous cell of about 72 metal atoms, made self-consistent at the one k-point (¼, ¼, ¼). Each run begins with a rough one in PBEsol, which in a charged cell gives a BRMIX warning, as it starts from neutral atoms. Every run is a single point at a structure that r²SCAN relaxed in our DFT code, in a cell that a learned potential had quenched. r²SCAN and LAK are meta-GGAs, and HSE06 is a screened hybrid. A shift is a core electron's binding energy, as XPS sees it, less its element's mean in the perfect cell. An initial-state shift has no hole, and is that of the depth of r²SCAN's 1s level, for the metals too. A shift with the hole comes from the cost in total energy of taking an electron from one atom's O 1s, In 3d, Ga 2p or Zn 2p shell and out of the cell, while the valence electrons relax, without spin, and the atoms and the other core electrons are held. That cost less the 1s level's depth is set against its mean over eight O, or two atoms of that metal, drawn at random from the perfect cell, and the difference is added to the initial-state shift. So a cell's drawn atoms of one element have the same mean shift in every method, and the methods' agreement on the metals is partly by construction. The crystals were relaxed in r²SCAN in VASP, and then run likewise. In, Ga and Zn count as bonded to O within 2.65, 2.35 and 2.5 Å, and to H within 2.45, 2.2 and 2.25, and H to O within 1.3. An initial-state shift can have the wrong sign beside a defect: in our first 450 or so defects, r²SCAN's hole added 0.4 to 1.0 eV at a hydroxyl, and took 0.3 to 1.0 eV from a metal with trapped electrons, 0.2 ± 0.1 from a hydride's metal and 0.1 ± 0.2 from an O beside a vacancy. Beside a charged defect that was alone, with no free carriers, the shifts would be roughly 0.2 eV higher for each positive charge and lower for each negative one, which can be 100% of them, and that isn't added. The few drawn atoms leave the zero of the shifts with a hole unsure by about 0.04 eV, or 8% of a shift of 0.5 eV. In five defects' cells, a cutoff of 600 eV or four k-points moved r²SCAN's shifts by at most 0.01 eV, or 2% of their mean size. Between gases, such shifts were within about 5% of those of PySCF with all electrons, though each metal had only two or three gases. No larger cell was tried, and no second code has repeated a film. Against hydroxyls' measured O 1s shifts in eight crystalline hydroxides and oxyhydroxides, r²SCAN's were 14% (0.16 eV) off on average, mostly too small, which passes our bar of 25%. LAK's and HSE06's were 12% off. In amorphous InGaZnO₄, ZnGa₂O₄ and ZnAl₂O₄, seven separations of O 1s from a metal's line, less the same in that metal's own oxide, were 92% (0.23 eV) off in r²SCAN, which misses that bar, though the sources themselves scatter by 0.1 to 0.3 eV. The shifts of metal–metal bonds in GaSe and InSe had the right sign and were 33% too small, but are too few for a test. No shift at a vacancy or a hydride was checked. The methods share their atoms, so they can agree on a difference that is only the sample's scatter."], "members": [{"member": "In:Ga:Zn = 2:1:1, cooled at 10 K/ps", "note": "Over 8 values, with a standard error of about 0.02.", "r²SCAN": 0.03, "LAK": 0.03, "HSE06": 0.01}, {"member": "In:Ga:Zn = 1:2:1, cooled at 10 K/ps", "note": "Over 8 values, with a standard error of about 0.03.", "r²SCAN": 0.21, "LAK": 0.2, "HSE06": 0.18}], "agreement": {"margin": 0.04, "all methods": {"on_each_member's_sign": {"agree": 1, "disagree": 0, "too_close_to_tell": 1}, "on_each_pair's_order": {"agree": 1, "disagree": 0}}, "LAK against r²SCAN": {"on_each_member's_sign": {"agree": 1, "disagree": 0, "too_close_to_tell": 1}, "on_each_pair's_order": {"agree": 1, "disagree": 0}, "mean_difference": -0.005, "mean_absolute_difference_as_percent_of_the_mean_size": 4.2, "mean_absolute_difference_in_changes_between_members_as_percent_of_their_mean_size": 5.6}, "HSE06 against r²SCAN": {"on_each_member's_sign": {"agree": 1, "disagree": 0, "too_close_to_tell": 1}, "on_each_pair's_order": {"agree": 1, "disagree": 0}, "mean_difference": -0.025, "mean_absolute_difference_as_percent_of_the_mean_size": 20.8, "mean_absolute_difference_in_changes_between_members_as_percent_of_their_mean_size": 5.6}}}, {"quantity": "the mean over a film of the binding energy of O 1s less Zn 2p's, less the same in crystalline ZnO, in eV", "methods_and_checks": ["Plane-wave PAW DFT in VASP 6.6.1, with the potentials In_d, Ga_d_GW, Zn, O and H, at 450 eV, in a periodic amorphous cell of about 72 metal atoms, made self-consistent at the one k-point (¼, ¼, ¼). Each run begins with a rough one in PBEsol, which in a charged cell gives a BRMIX warning, as it starts from neutral atoms. Every run is a single point at a structure that r²SCAN relaxed in our DFT code, in a cell that a learned potential had quenched. r²SCAN and LAK are meta-GGAs, and HSE06 is a screened hybrid. A shift is a core electron's binding energy, as XPS sees it, less its element's mean in the perfect cell. An initial-state shift has no hole, and is that of the depth of r²SCAN's 1s level, for the metals too. A shift with the hole comes from the cost in total energy of taking an electron from one atom's O 1s, In 3d, Ga 2p or Zn 2p shell and out of the cell, while the valence electrons relax, without spin, and the atoms and the other core electrons are held. That cost less the 1s level's depth is set against its mean over eight O, or two atoms of that metal, drawn at random from the perfect cell, and the difference is added to the initial-state shift. So a cell's drawn atoms of one element have the same mean shift in every method, and the methods' agreement on the metals is partly by construction. The crystals were relaxed in r²SCAN in VASP, and then run likewise. In, Ga and Zn count as bonded to O within 2.65, 2.35 and 2.5 Å, and to H within 2.45, 2.2 and 2.25, and H to O within 1.3. An initial-state shift can have the wrong sign beside a defect: in our first 450 or so defects, r²SCAN's hole added 0.4 to 1.0 eV at a hydroxyl, and took 0.3 to 1.0 eV from a metal with trapped electrons, 0.2 ± 0.1 from a hydride's metal and 0.1 ± 0.2 from an O beside a vacancy. Beside a charged defect that was alone, with no free carriers, the shifts would be roughly 0.2 eV higher for each positive charge and lower for each negative one, which can be 100% of them, and that isn't added. The few drawn atoms leave the zero of the shifts with a hole unsure by about 0.04 eV, or 8% of a shift of 0.5 eV. In five defects' cells, a cutoff of 600 eV or four k-points moved r²SCAN's shifts by at most 0.01 eV, or 2% of their mean size. Between gases, such shifts were within about 5% of those of PySCF with all electrons, though each metal had only two or three gases. No larger cell was tried, and no second code has repeated a film. Against hydroxyls' measured O 1s shifts in eight crystalline hydroxides and oxyhydroxides, r²SCAN's were 14% (0.16 eV) off on average, mostly too small, which passes our bar of 25%. LAK's and HSE06's were 12% off. In amorphous InGaZnO₄, ZnGa₂O₄ and ZnAl₂O₄, seven separations of O 1s from a metal's line, less the same in that metal's own oxide, were 92% (0.23 eV) off in r²SCAN, which misses that bar, though the sources themselves scatter by 0.1 to 0.3 eV. The shifts of metal–metal bonds in GaSe and InSe had the right sign and were 33% too small, but are too few for a test. No shift at a vacancy or a hydride was checked. The methods share their atoms, so they can agree on a difference that is only the sample's scatter."], "members": [{"member": "In:Ga:Zn = 2:1:1, cooled at 10 K/ps", "note": "Over 8 values, with a standard error of about 0.03.", "r²SCAN": -0.46, "LAK": -0.42, "HSE06": -0.41}, {"member": "In:Ga:Zn = 1:2:1, cooled at 10 K/ps", "note": "Over 8 values, with a standard error of about 0.02.", "r²SCAN": -0.27, "LAK": -0.24, "HSE06": -0.23}], "agreement": {"margin": 0.05, "all methods": {"on_each_member's_sign": {"agree": 2, "disagree": 0}, "on_each_pair's_order": {"agree": 1, "disagree": 0}}, "LAK against r²SCAN": {"on_each_member's_sign": {"agree": 2, "disagree": 0}, "on_each_pair's_order": {"agree": 1, "disagree": 0}, "mean_difference": 0.035, "mean_absolute_difference_as_percent_of_the_mean_size": 9.6, "mean_absolute_difference_in_changes_between_members_as_percent_of_their_mean_size": 5.3}, "HSE06 against r²SCAN": {"on_each_member's_sign": {"agree": 2, "disagree": 0}, "on_each_pair's_order": {"agree": 1, "disagree": 0}, "mean_difference": 0.045, "mean_absolute_difference_as_percent_of_the_mean_size": 12.3, "mean_absolute_difference_in_changes_between_members_as_percent_of_their_mean_size": 5.3}}}]}